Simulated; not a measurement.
{"formula": "La2IrIn8", "space_group": "P4/mmm", "property": "plasma frequency and Fermi velocity", "method": {"name": "r²SCAN", "program": "The DFT code and BoltzTraP2 26.3.1", "known_error": "In our tests on 28 metals, its plasma frequencies missed the measured ones by 13% in the median and were mostly too high, most of all in the magnets Fe and FeSn, at 1.7 and 2.6 times the measured."}, "notes": ["BoltzTraP2 interpolated the bands from 1245 irreducible k-points. The sums over the Fermi surface are at 300 K, without spin–orbit coupling. The plasma frequency is Drude's, unscreened. All electrons are taken to have one mean free path λ, which isn't calculated. Correlations that make electrons heavier are left out."], "values": {"plasma_frequency_eV": 4.47, "rms_fermi_velocity_1e5_m_per_s": 7.18, "resistivity_times_mean_free_path_1e-16_ohm_m2": 18.6, "lowest_plasma_frequency_eV": 3.09, "highest_plasma_frequency_eV": 5.02, "resistivity_times_mean_free_path_along_best_axis_1e-16_ohm_m2": 15.0, "resistivity_times_mean_free_path_along_worst_axis_1e-16_ohm_m2": 35.4}, "structure": {"cell": {"a": 4.727, "c": 12.422}, "sites": [["La", "2g", 0, 0, 0.3046], ["Ir", "1a", 0, 0, 0], ["In", "2e", 0, 0.5, 0.5], ["In", "2h", 0.5, 0.5, 0.305], ["In", "4i", 0, 0.5, 0.1181]], "relaxed_in": "r²SCAN", "starting_structure": "a measured one from the Crystallography Open Database"}, "ground_state": {"method": "r²SCAN", "program": "dft", "energy_above_hull_meV_per_atom": 2, "magnetic_order": "none"}, "notes_on_the_results": {"notes": ["The plasma frequency is 5.02 eV in the ab plane and 3.09 along c, with a root mean square of 4.47.", "The resistivity times λ is 15.0 × 10⁻¹⁶ Ω m² in the ab plane and 35.4 along c, with a harmonic mean of 18.6."]}, "run_times": {"this_property": ["r²SCAN single point with band energies (11 atoms, 196 k-points, bands at 40 k-points): 17 s on 4 vCPUs (AMD EPYC).", "r²SCAN single point with band energies, 8 runs (11 atoms, 196 k-points): from 9 s (bands at 90 k-points) to 59 s (bands at 1,245 k-points) on 16 vCPUs (AMD EPYC), summing to 4.1 min.", "BoltzTraP2, band interpolation and Boltzmann transport, 5 runs (11 atoms): from 4 s (5 bands, 40 irreducible k-points) to 10 s (6 bands, 1,245 irreducible k-points) on 4 vCPUs (AMD EPYC), summing to 30 s.", "Together these used 68 vCPU-minutes."]}}